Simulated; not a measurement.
{"material": "amorphous Si₉₁Ba₉ oxide", "family": "silicate glasses and oxynitrides", "design": {"base": "Si", "second": "Ba", "second_percent": 9, "third": null, "third_percent": 0, "fourth": null, "fourth_percent": 0, "nitrogen": 0}, "nominal_atomic_percent": {"Ba": 3.09, "O": 65.64, "Si": 31.27}, "method": "One cell of this glass, which learned potentials quenched from the melt and DFT then relaxed. One cell's values scatter about the glass's. Springs kept the hot anions from pairing. So fast a quench leaves more disorder than a real glass has, and the composition may really crystallise or unmix. VASP then calculated the cells in r²SCAN+rVV10 at one k-point, without spin. A cell counts as relaxed if no force is over 0.15 eV/Å. A learned potential proposes how the ions follow a strain or a field, and directions in which it slides are pinned. That can leave one cell's modulus a fifth too high. The moduli are Voigt's averages, an upper bound. Neighbours are counted within 1.32 times the cation's usual distance to its three nearest anions, and their means are over the cations. The mean bond length averages each kind of bond's median. The formation energy is from the elements' crystals and molecules, whose runs had their own cutoff and k-meshes, with no correction. The electrons' responses are plain r²SCAN's. The spectrum is of independent electrons on a finer mesh, with the empty bands raised by HSE06's shift. Tauc's line is fitted where α is 30,000 to 200,000 per cm, and no gap is given where it ends well below the cells' lowest transitions. The index is at 633 nm, from ε∞ in a finite field, with that spectrum's dispersion.", "check_against_measurements": {"summary": "Against measurements on dense films and bulk glasses of oxides and oxynitrides, this method's mean error, and its root-mean-square error in a change, were: density 1% low and 5% (45 cases); Young's modulus 18% low and 21% (29 cases); index 1% high and 3% (34 cases); dielectric constant κ 3% low and 37% (76 cases); Tauc gap 13% low and 23% (31 cases, and 1 with no value). Over amorphous materials of all sorts, they were 1% high and 2% for 50 bond lengths, and 1% high and 13% for 53 coordination numbers. No formation energy or thermal conductivity was compared.", "properties": {"density": {"bar": "met", "least_change_taken_as_resolved": "12%"}, "Young's modulus": {"bar": "missed, with an error in a change of 21% (23% among films), against a bar of 11% and 64% for predicting no change", "least_change_taken_as_resolved": "26%"}, "refractive index": {"bar": "missed, with an error in a change of 4.1% among films, against a bar of 3.5% and 19% for predicting no change", "least_change_taken_as_resolved": "7%"}, "dielectric constant κ": {"bar": "missed, with an error in a change of 37% (45% among films), against a bar of 15% and 90% for predicting no change", "least_change_taken_as_resolved": "57%"}, "Tauc gap": {"bar": "missed, with an error in a change of 23%, against a bar of 9% and 39% for predicting no change", "least_change_taken_as_resolved": "26%"}, "mean bond length": {"bar": "missed, with an error in a change of 2.7% among films, against a bar of 2% and 22% for predicting no change", "least_change_taken_as_resolved": "4%"}, "mean coordination number": {"bar": "missed, with an error in a change of 13% (15% among films), against a bar of 10% and 69% for predicting no change", "least_change_taken_as_resolved": "17%"}}}, "atoms_in_the_cell": {"Ba": 3, "O": 65, "Si": 31}, "density_g_per_cm3": 2.709, "youngs_modulus_gpa": 58.286, "mean_coordination": 4.412, "mean_bond_length_angstrom": 1.819, "formation_energy_ev_per_atom": -2.995, "static_dielectric_constant": 5.196, "refractive_index": 1.526, "tauc_gap_ev": 6.551, "bulk_modulus_gpa": 49.723, "shear_modulus_gpa": 22.338, "electronic_dielectric_constant": 2.301, "hse06_gap_between_levels_at_gamma_ev": 5.502, "failures": [], "structure_from_the_learned_potential": {"cubic_cell_side_angstrom": 11.283, "positions_angstrom": {"Ba": [[6.904, 4.748, 10.11], [4.031, 9.64, 3.635], [2.169, 10.265, 10.546]], "O": [[8.851, 2.845, 2.963], [9.137, 5.461, 9.94], [0.834, 2.209, 8.638], [3.438, 5.333, 3.581], [10.38, 1.158, 10.125], [9.027, 1.032, 1.083], [7.619, 2.308, 10.256], [4.234, 2.222, 3.053], [8.417, 8.263, 5.595], [4.66, 2.889, 0.508], [7.367, 9.933, 0.045], [0.008, 7.054, 9.317], [9.218, 8.027, 10.656], [5.059, 0.329, 0.0], [1.73, 1.373, 3.548], [0.582, 8.377, 1.561], [10.282, 6.488, 5.314], [10.646, 4.145, 4.241], [4.676, 6.693, 0.145], [10.143, 1.696, 4.941], [2.216, 6.174, 8.094], [11.279, 10.602, 2.845], [2.177, 6.28, 1.149], [3.203, 5.066, 10.18], [2.972, 1.685, 10.15], [6.816, 8.971, 7.664], [3.76, 5.483, 6.16], [8.995, 7.284, 7.648], [6.642, 2.086, 1.889], [2.949, 3.586, 8.121], [0.299, 6.235, 3.001], [5.831, 3.877, 6.271], [8.473, 11.11, 5.79], [4.736, 10.54, 7.191], [7.946, 0.332, 3.294], [1.661, 8.842, 8.228], [2.809, 3.234, 5.049], [2.262, 10.149, 6.266], [11.141, 8.537, 6.626], [8.346, 3.576, 5.468], [2.421, 10.843, 1.781], [6.627, 1.58, 5.214], [0.462, 10.877, 8.445], [9.876, 1.227, 7.526], [7.381, 2.431, 7.639], [6.569, 6.531, 6.902], [5.072, 9.179, 0.964], [2.449, 7.593, 10.251], [7.119, 7.492, 0.87], [4.922, 5.38, 8.197], [0.425, 1.32, 1.214], [10.773, 10.404, 0.319], [3.696, 0.725, 5.165], [6.093, 10.302, 4.6], [2.912, 1.007, 7.676], [6.864, 0.094, 8.688], [10.869, 6.234, 0.453], [9.216, 8.98, 1.811], [1.373, 5.448, 5.242], [5.757, 5.845, 4.758], [5.236, 9.637, 9.649], [5.293, 2.089, 9.248], [5.579, 4.479, 2.378], [11.194, 10.864, 6.015], [5.127, 7.14, 2.641]], "Si": [[3.102, 6.367, 11.11], [10.995, 1.038, 8.649], [9.485, 3.072, 4.433], [8.275, 8.629, 0.513], [1.507, 7.39, 8.871], [9.833, 7.694, 6.276], [3.365, 5.091, 8.516], [7.228, 0.1, 4.748], [10.079, 6.631, 10.332], [5.774, 10.163, 11.099], [3.113, 1.915, 4.195], [9.913, 0.529, 6.038], [10.746, 9.546, 1.726], [2.433, 2.183, 8.648], [7.045, 2.852, 6.127], [8.121, 1.571, 2.3], [6.924, 1.704, 9.001], [5.416, 5.447, 6.43], [4.545, 1.764, 10.635], [2.832, 4.855, 5.017], [1.193, 0.398, 2.363], [5.02, 5.653, 3.381], [5.922, 10.156, 8.222], [5.28, 2.91, 2.023], [11.271, 5.595, 4.446], [10.424, 0.746, 0.374], [0.643, 6.738, 1.53], [5.533, 7.608, 1.155], [7.579, 7.761, 6.932], [0.775, 9.856, 7.075], [3.405, 11.245, 6.587]]}}, "structure_relaxed_by_dft": {"cubic_cell_side_angstrom": 11.249, "positions_angstrom": {"Ba": [[6.908, 4.698, 10.005], [3.947, 9.538, 3.663], [2.166, 10.245, 10.55]], "O": [[8.783, 2.834, 2.944], [9.132, 5.453, 9.882], [0.808, 2.225, 8.544], [3.435, 5.316, 3.591], [10.363, 1.175, 10.092], [8.996, 1.011, 1.084], [7.601, 2.234, 10.258], [4.199, 2.244, 3.029], [8.398, 8.208, 5.577], [4.634, 2.916, 0.486], [7.326, 9.925, 0.068], [0.024, 7.084, 9.302], [9.189, 8.027, 10.629], [4.991, 0.338, 0.011], [1.697, 1.41, 3.562], [0.605, 8.373, 1.575], [10.256, 6.444, 5.327], [10.607, 4.125, 4.209], [4.686, 6.647, 0.13], [10.079, 1.677, 4.907], [2.208, 6.177, 8.055], [11.226, 10.595, 2.863], [2.191, 6.269, 1.153], [3.173, 5.04, 10.131], [2.937, 1.707, 10.094], [6.748, 8.884, 7.631], [3.756, 5.496, 6.164], [9.011, 7.312, 7.66], [6.59, 2.053, 1.866], [2.937, 3.587, 8.049], [0.314, 6.236, 3.011], [5.768, 3.83, 6.204], [8.46, 11.005, 5.755], [4.725, 10.512, 7.164], [7.889, 0.309, 3.282], [1.686, 8.843, 8.194], [2.822, 3.221, 5.077], [2.275, 10.117, 6.213], [11.141, 8.525, 6.568], [8.301, 3.56, 5.447], [2.414, 10.816, 1.827], [6.613, 1.513, 5.258], [0.468, 10.854, 8.416], [9.804, 1.195, 7.496], [7.359, 2.495, 7.654], [6.65, 6.407, 6.919], [5.016, 9.143, 0.954], [2.473, 7.587, 10.22], [7.1, 7.486, 0.892], [4.922, 5.356, 8.178], [0.425, 1.333, 1.22], [10.753, 10.38, 0.322], [3.706, 0.714, 5.116], [6.057, 10.203, 4.604], [2.902, 1.013, 7.625], [6.879, 0.082, 8.595], [10.845, 6.24, 0.455], [9.191, 8.963, 1.827], [1.37, 5.422, 5.246], [5.75, 5.87, 4.765], [5.223, 9.628, 9.619], [5.283, 2.057, 9.21], [5.583, 4.475, 2.388], [11.19, 10.857, 5.984], [5.093, 7.122, 2.632]], "Si": [[3.105, 6.338, 11.069], [10.946, 1.045, 8.605], [9.436, 3.061, 4.404], [8.249, 8.625, 0.526], [1.522, 7.396, 8.845], [9.826, 7.675, 6.261], [3.351, 5.086, 8.465], [7.193, 0.039, 4.742], [10.055, 6.633, 10.297], [5.73, 10.148, 11.082], [3.103, 1.92, 4.184], [9.873, 0.506, 6.003], [10.72, 9.533, 1.735], [2.406, 2.192, 8.584], [7.01, 2.826, 6.118], [8.068, 1.547, 2.284], [6.916, 1.676, 8.973], [5.422, 5.416, 6.423], [4.51, 1.776, 10.593], [2.833, 4.838, 5.03], [1.179, 0.419, 2.385], [5.016, 5.646, 3.387], [5.91, 10.112, 8.183], [5.254, 2.916, 2.003], [11.239, 5.567, 4.441], [10.394, 0.757, 0.372], [0.657, 6.732, 1.535], [5.512, 7.582, 1.149], [7.577, 7.705, 6.924], [0.797, 9.844, 7.043], [3.411, 11.22, 6.544]]}}, "run_times": ["melt and quench on the learned potential PET-MAD-S 1.6 (with VASP's single points, to correct its pressure), 6 runs (99 atoms): 3,433 to 7,487 s each on 4 vCPUs (AMD EPYC, Intel Xeon).", "r²SCAN+rVV10 relaxation in VASP, 6 runs (99 atoms): 380 to 1,256 s each on 16 vCPUs (AMD EPYC).", "r²SCAN response to a field in VASP, 4 runs (99 atoms): 1,263 to 2,003 s each on 16 vCPUs (AMD EPYC).", "r²SCAN+rVV10 force constants in VASP, 4 runs (99 atoms): 427 to 953 s each on 16 vCPUs (AMD EPYC).", "r²SCAN+rVV10 elastic constants in VASP, 6 runs (99 atoms): 826 to 1,284 s each on 16 vCPUs (AMD EPYC).", "HSE06 levels in VASP, 4 runs (99 atoms): 174 to 250 s each on 16 vCPUs (AMD EPYC, Intel Xeon).", "r²SCAN optical spectrum in VASP, 4 runs (99 atoms): 462 to 552 s each on 16 vCPUs (AMD EPYC, Intel Xeon)."]}